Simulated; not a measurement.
{"formula": "NdZnAsO", "space_group": "P4/nmm", "property": "relaxed structure and formation energy", "method": {"name": "r²SCAN", "program": "our DFT code", "known_error": "On compounds of trivalent lanthanides with 4f in the core in our tests, it missed measured volumes by 1.5% and five formation enthalpies by 0.1 eV per atom on average. Its competing phases and elements may have used one too. Put on one zero, their energies agreed within 0.13 meV per atom in nine of ten, but about one magnetic run in fifty ended in another state."}, "notes": ["A learned potential took the relaxation's first steps, and DFT finished it. No distortion of lower symmetry was looked for, except any that an order of spins or orbitals brings, so the crystal may be unstable against one.", "The hull is built from a list of measured and predicted phases of these elements, in the same method. Most of those were relaxed by a learned potential and then loosely by DFT, which in a few left the potential's cell as it was.", "Our list of phases has no other structure of this formula, so none was compared.", "Nd is calculated as trivalent, with its 4f electrons held in the core, so their moment and levels are left out. Its PAW file is pslibrary's, regenerated with an added f projector that was set by agreement with VASP.", "Holding 4f in the core leaves false steps in formation energy from one lanthanide to the next. In our tests against measurement, and relative to La₂O₃, the sesquioxides in plain r²SCAN are bound too weakly by 0.4 eV for each Pr, 0.25 for Nd and 0.1 for Sm, and too strongly by up to 0.1 for Tb to Er and 0.2 for Tm. Gd's and Lu's, with 4f in the valence, are 0.15 and 0.2 too weak on that scale. The steps are smaller in alloys. The energy above the hull mostly cancels these steps. A frozen 4f shell overstates the lanthanides' contraction. In our r²SCAN tests against measured cells, insulators' volumes were typically 2% too large with Pr or Nd and 1 to 2% too small with Dy to Tm, against 0.5% too large with Y, La or Lu.", "The gap in r²SCAN is typically 20 to 30% too narrow, by our tests."], "values": {"formation_energy_eV_per_atom": -1.996, "energy_above_hull_meV_per_atom": 0, "band_gap_eV": 1.2, "gap_is_direct": true, "least_direct_gap_eV": 1.2, "density_g_per_cm3": 6.77, "volume_Å3_per_atom": 18.44, "magnetic_order_without_4f_moments": "none", "dimensions_of_bonding": 3, "is_polar": false, "nearest_neighbours_Å": {"Nd–O": 2.34, "Zn–As": 2.55}, "neighbours": {"Nd": "4 O at 2.34 Å and 4 As at 3.36 Å [NdO₄As₄ square antiprism]", "Zn": "4 As at 2.55 Å and 4 Zn at 2.86 Å [ZnAs₄ tetrahedron, angles 105 to 112°]", "As": "4 Zn at 2.55 Å and 4 Nd at 3.36 Å", "O": "4 Nd at 2.34 Å"}, "shortest_distances_of_other_pairs_Å": {"Nd–Nd": 3.71, "Nd–Zn": 3.9}, "lowest_mixture_of_other_formulas": [{"formula": "NdZn3As3", "space_group": "Ama2", "share_of_atoms": 0.583, "formation_energy_eV_per_atom": -0.684, "structure_is_from": "the Materials Project"}, {"formula": "Nd2O3", "space_group": "Ia-3", "share_of_atoms": 0.417, "formation_energy_eV_per_atom": -3.616, "structure_is_from": "the Materials Project"}], "energy_above_that_mixture_meV_per_atom": -91}, "structure": {"origin_choice": 2, "cell": {"a": 4.038, "c": 9.046}, "sites": [["Nd", "2c", 0.25, 0.25, 0.3693], ["Zn", "2a", 0.75, 0.25, 0], ["As", "2c", 0.25, 0.25, 0.8274], ["O", "2b", 0.75, 0.25, 0.5]], "relaxed_in": "r²SCAN", "before_relaxation": {"source": "a calculated one from the Materials Project", "space_group": "P4/nmm", "origin_choice": 2, "cell": {"a": 4.036, "c": 9.033}, "sites": [["Nd", "2c", 0.25, 0.25, 0.3694], ["Zn", "2a", 0.75, 0.25, 0], ["As", "2c", 0.25, 0.25, 0.8269], ["O", "2b", 0.75, 0.25, 0.5]]}}, "measured": ["The measured optical gap is about 1.9 eV, at an unstated temperature, by optical measurement, taken here to be of the form with space group P4/nmm (Lincke et al., Zeitschrift für anorganische und allgemeine Chemie, 2009). The calculation holds the 4f electrons of Nd in the core, and so leaves out their levels, which may set a measured gap."], "notes_on_the_results": {"notes": ["Through its 4 As and 4 O, Nd shares faces with 4 Nd, edges with 4 Nd and 4 Zn, and corners with 4 Nd and 8 Zn. Through its 4 As, Zn shares edges with 4 Nd and 4 Zn, and corners with 8 Nd and 4 Zn (Zn–As–Zn 105°).", "The formation energy is relative to double hcp Nd, hcp Zn, black As (not its usual form) and O₂ molecules.", "The relaxed crystal is itself among the listed phases, one from the Materials Project, and the Materials Project or the COD lists a sample in its space group.", "No moments survive from a start with parallel spins.", "The band gap is direct, at Γ."]}, "run_times": {"relaxation_and_ground_state": ["Our DFT code, r²SCAN single point, 2 runs (8 atoms): 9 s (64 k-points, spin-polarised) and 11 s (256 k-points) on 4 vCPUs (AMD EPYC).", "Our DFT code, r²SCAN relaxation (8 atoms, 64 k-points, 6 steps): 7 s on 4 vCPUs (AMD EPYC).", "Our DFT code, r²SCAN single point with band energies, 2 runs (8 atoms, 64 k-points): 4 s (bands at 3 k-points) and 10 s (bands at 63 k-points) on 4 vCPUs (AMD EPYC).", "Together these used 2.7 vCPU-minutes."]}}